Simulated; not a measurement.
{"formula": "Pt3Sn2", "space_group": "Cmcm", "property": "Bader charges", "method": {"name": "r²SCAN, with Bader's analysis of the density", "program": "our DFT code", "known_error": "In our tests on over 100 crystals, our DFT code's and VASP's mean charges of an element differed by 0.01 e in the median, and by about 0.3 e at most, in perchlorates, where our DFT code's match a calculation with all the electrons."}, "notes": ["A Bader charge is not an oxidation state: in a salt it's usually smaller, and in an alloy it also counts how the atoms share the space.", "Our own script averages the atoms' charges, and gives any maximum of the density on a bond between two like atoms of a non-metal or metalloid to those atoms.", "Electrons between the atoms, as in an electride, count as an atom's unless the density has a maximum there.", "The values leave out spin–orbit coupling."], "values": {"mean_charges_e": {"Pt": -0.68, "Sn": 1.02}, "mean_basin_volumes_Å3": {"Pt": 20.6, "Sn": 16.4}}, "structure": {"cell": {"a": 3.832, "b": 12.576, "c": 7.839}, "sites": [["Pt", "4c", 0, 0.4699, 0.25], ["Pt", "8f", 0, 0.3429, 0.5592], ["Sn", "4a", 0, 0, 0], ["Sn", "4c", 0, 0.2536, 0.25]], "relaxed_in": "r²SCAN", "starting_structure": "a calculated one from the Alexandria database"}, "ground_state": {"method": "r²SCAN", "program": "our DFT code", "energy_above_hull_meV_per_atom": 24, "magnetic_order": "none"}, "run_times": {"this_property": ["Our DFT code, r²SCAN single point with Bader charges (10 atoms, 540 k-points): 50 s on 4 vCPUs (AMD EPYC)."]}}